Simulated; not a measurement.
{"formula": "MnGaF5", "space_group": "C2/c", "property": "altermagnetism and spin splitting", "method": {"name": "r²SCAN+U (U = 1.7 eV on Mn)", "program": "dft", "known_error": "Its classing of a given order agreed with a second analysis for all 137 antiferromagnets in our tests, so it is as sure as the calculated order and structure."}, "notes": ["These values belong to the calculated collinear order, which may well not be the real one, and another order would have others.", "The remaining notes are on the crystal's structure and ground state.", "In our tests on five chlorides and bromides, the gap in r²SCAN with a U was up to 1.5 eV too narrow. We have tested no fluoride, whose gap may be several eV too narrow.", "r²SCAN+U can choose the wrong magnetic order, or give one to a crystal that really has none."], "caution": "The crystal's structure or ground state is in some doubt; see the notes after the results.", "structure": {"cell": {"a": 8.593, "b": 6.228, "c": 7.411, "beta": 115.74}, "sites": [["Mn", "4e", 0, 0.4629, 0.25], ["Ga", "4a", 0, 0, 0], ["F", "4e", 0, 0.0862, 0.25], ["F", "8f", 0.0209, 0.2972, 0.9687], ["F", "8f", 0.2375, 0.0336, 0.6266]], "relaxed_in": "r²SCAN+U (U = 1.7 eV on Mn)", "starting_structure": "a calculated one from the Alexandria database"}, "values": {"is_altermagnet": false, "largest_spin_moment_within_a_sphere_μB": 4.2}, "ground_state": {"method": "r²SCAN+U", "program": "dft", "energy_above_hull_meV_per_atom": 10, "magnetic_order": "antiferromagnetic"}, "notes_on_the_results": {"notes": ["In the calculated order, spins are opposed in all of the Mn–Mn pairs at 3.73 Å and in all at 5.04 Å. The real crystal's pattern can be another.", "It isn't an altermagnet, since an inversion takes one spin's atoms to the other's, which makes the two spins' bands the same at every k-point. None of the orders that were searched is one.", "The remaining notes are on the crystal's structure and ground state.", "Only estimates put some other structures of this formula higher, so one may still be lower. They rest on stored DFT results in the DFT code's r²SCAN+U+rVV10, shifted by a fit to the scale of the DFT code's r²SCAN+U. Only the shift depends on structures that a learned potential relaxed."]}}